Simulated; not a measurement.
{"formula": "Sc5Si3", "space_group": "P6_3/mcm", "property": "electron–phonon coupling and superconductivity", "method": {"name": "Harmonic phonons and their coupling to the electrons by linear response in r²SCAN, without spin–orbit coupling, and then the isotropic Eliashberg equations, with an assumed μ* of 0.13, the conventional value (arXiv:cond-mat/9604124), which we take at the phonons' root mean square energy", "program": "dft", "known_error": "In our tests on 39 superconductors it gave 0.3 to 5.5 times the measured transition temperature, and typically 1.3 times, on 20 its λ was typically 1.5 times the value inferred from experiment, and a few metals that hardly superconduct, or don't, got transitions of up to 12 K."}, "notes": ["The mesh of phonons stands for a supercell 12 Å wide. The electrons' smearing of 0.4 eV, with which the phonons were calculated, can hide a weak charge-density wave. For the sums over the Fermi surface, the phonons and their coupling were interpolated onto a much denser mesh.", "A transition temperature of zero means that none was found down to 0.1 K."], "caution": "The crystal's structure or ground state is in some doubt; see the notes after the results.", "structure": {"cell": {"a": 7.889, "c": 5.833}, "sites": [["Sc", "4d", "1/3", "2/3", 0], ["Sc", "6g", 0.2421, 0, 0.25], ["Si", "6g", 0.6058, 0, 0.25]], "relaxed_in": "r²SCAN", "starting_structure": "a calculated one from the Materials Project"}, "values": {"electron_phonon_coupling_lambda": 0.28, "lambda_by_the_element_that_moves": {"Sc": 0.18, "Si": 0.1}, "three_lowest_branches_share_of_lambda_percent": 22, "most_strongly_coupled_share_of_the_zone_that_gives_half_of_lambda_percent": 41, "superconducting_temperature_K": 0.0, "superconducting_temperature_at_other_mu_star_K": {"0.10": 0, "0.16": 0}, "superconducting_temperature_anisotropic_K": 0.0, "sommerfeld_coefficient_with_phonon_enhancement_mJ_per_K2_per_mol_of_formula_units": 15, "states_of_both_spins_at_fermi_level_per_eV_per_atom": 0.62, "plasma_energy_eV": 1.8, "root_mean_square_fermi_speed_1e6_m_per_s": 0.2, "coupling_weighted_logarithmic_mean_phonon_energy_meV": 20, "coupling_weighted_root_mean_square_phonon_energy_meV": 26, "lambda_times_mean_square_phonon_energy_meV2": 190, "phonon_energy_below_which_half_of_lambda_lies_meV": 22, "highest_phonon_energy_meV": 43}, "ground_state": {"method": "r²SCAN", "program": "dft", "energy_above_hull_meV_per_atom": 0, "magnetic_order": "none"}, "notes_on_the_results": {"notes": ["With an eighth of the points on the mesh for the Fermi surface, λ comes out 1% lower. The full mesh's density of states is within 3% of the converged one. There were 2 runs, in which the phonons' mesh, the k-points and the Fermi surface's mesh stood for supercells of the following widths. At 12, 35 and 82 Å, the Fermi surface wasn't well resolved, and λ was 0.29. The run at 12, 35 and 117 Å gave this result. The phonons' own mesh wasn't refined.", "The remaining notes are on the crystal's structure and ground state.", "Learned potentials relaxed some other structures of this formula and put them higher, and DFT didn't calculate them, so one may still be lower."]}, "run_times": {"this_property": ["r²SCAN single point (16 atoms, 36 k-points): 7 s on 4 vCPUs (AMD EPYC).", "r²SCAN single point (16 atoms, 441 k-points): 10 s on 16 vCPUs (AMD EPYC).", "r²SCAN relaxation (16 atoms, 175 k-points, 2 steps): 9 s on 16 vCPUs (AMD EPYC).", "r²SCAN DFPT electron–phonon coupling with its ground state, Boltzmann resistivity and Eliashberg equations, 2 runs (16 atoms, 6×6×6 k-mesh, 2×2×2 q-mesh): 78 min (20×20×20 fine k- and q-mesh) and 78 min (14×14×14 fine k- and q-mesh) on 60 vCPUs (AMD EPYC).", "Together these used 156 vCPU-hours."]}}